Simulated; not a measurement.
{"material": "amorphous SiO₂/largely crystalline HfO₂ with an oxide layer of 50% Mg and 50% Y", "family": "dipole layers between amorphous silica and largely crystalline hafnia", "design": {"dopant": "Mg", "codopant": "Y", "share": 50}, "added_cations_1e14_per_cm2": {"Mg": 3.63, "Y": 3.63}, "method": "Learned potentials made this structure. NEP89 quenched the two films, and PET-MAD relaxed them, and then, with every mass set to 25 u, melted the middle of the stack at 5000 K, held it at 3200 K for 4.5 ps, cooled it to 1400 K in 9 ps and then to 100 K, and relaxed it. r²SCAN at 500 eV (PAW, Γ point, dipole correction) then relaxed it for up to 12 steps, towards 0.12 eV/Å. Atoms tagged 0 stayed where the potentials put them, and those tagged 2 moved as one body. The undoped stacks' and crystalline oxides' values were calculated beforehand in the DFT code, with the same PAW files. A threshold shift is the vacuum step of a blank, which is the same stack with a layer of HfO₂, less this stack's.", "check_against_measurements": "This method missed its check: for six elements, differences between mean shifts were 0.32 V off, where 0.25 was allowed and predicting no change gives 0.44. That supports a large change's direction, and not its size. The other quantities are unchecked. Measured with Y alone, in other stacks: −0.14 V for 0.1 nm of its oxide, and −0.22 V for 0.7 nm (Zheng et al., IEEE Transactions on Electron Devices, 2022).", "limits": "There is no silicon channel, gate metal or fixed charge, and the layer was put at the interface by hand. The potentials have no explicit long-range electrostatics. PET-MAD's energies favour large dipoles more than r²SCAN's do, so it probably exaggerates differences between layers. The slab's free faces can set its gap. The melt's height is fixed by an assumed volume for each oxide, which the added thickness mostly repeats.", "note": "This is one small glass. Its step scatters from glass to glass by 0.6 to 1.2 V, depending on the layer, so only the mean of many is a prediction. A state's shares are as the DFT code divides it among the atoms, and another division would give other shares.", "zero_of_the_shifts": "The blank only adds HfO₂ to HfO₂, which should shift nothing, yet its vacuum step lies 0.26 ± 0.05 V from that of the stack with no layer, for an unknown cause. So the zero of these shifts is unsure by about that much, and those from the blank were mostly more negative than the measured ones.", "threshold_shift_of_all_cells_V": {"mean": -0.422, "standard_error": 0.072, "cells": 128, "mean_from_the_stack_with_no_layer": -0.158}, "r2SCAN": {"vacuum_step_hafnia_less_silica_eV": -1.06, "slab_gap_eV": 3.823, "highest_filled_state_shares": {"O": 0.95, "Si": 0.0, "Hf": 0.04, "Y": 0.0, "Mg": 0.0}, "lowest_empty_state_shares": {"O": 0.4, "Si": 0.0, "Hf": 0.6, "Y": 0.0, "Mg": 0.0}, "threshold_shift_V": -0.615, "largest_force_left_eV_per_angstrom": 0.052, "dopants": {"Mg": {"effective_coordination_number": 3.79, "oxygen_bond_angstrom": 1.988, "share_of_its_oxygens_on_Si": 0.6, "share_of_its_oxygens_on_Hf": 0.47}, "Y": {"effective_coordination_number": 5.23, "oxygen_bond_angstrom": 2.274, "share_of_its_oxygens_on_Si": 0.68, "share_of_its_oxygens_on_Hf": 0.58}}, "Si_O_Si_bridges": 37, "oxygens_on_one_Si": 22, "O_O_bonds": 0}, "structure_from_the_learned_potentials": {"cell_angstrom": [10.5, 10.5, 29.0], "elements": "O O O Si O O O Si Si Si O O O O Si O O O O O O O O O O Si Si O O O Si Si O Si O O Si O O O Si Si Si O Si O O Si O O O O O O O O Si O Si O O Si Si O Si O Si Si O Si O O O Hf O O Hf O O Hf O O O Hf O O Hf Hf Hf O O Hf Hf O O O Hf Hf O O O O O O O Hf O Hf Hf Hf O O O O O O O Hf O O Hf O O Hf O Hf O O O Hf Hf O Hf O O O O O O O O Hf Hf O O Y O Y Mg Y O Mg O Mg Y O Mg O O O O O", "tags": "100111011010110110000010100110101110001000001010011100100010110000110111221221111112122221112211212222122111121212221111221121111111212112222121111111111111111111", "positions_angstrom": [[4.709, 3.173, 13.258], [8.244, 7.063, 5.301], [1.873, 1.411, 7.12], [3.461, 3.689, 12.326], [3.003, 5.198, 12.72], [2.466, 6.266, 10.276], [1.326, 9.439, 7.39], [5.641, 7.226, 12.73], [9.725, 2.557, 9.795], [7.905, 9.722, 8.597], [4.434, 0.096, 14.339], [9.821, 8.393, 6.58], [6.008, 8.56, 13.598], [0.163, 4.429, 12.81], [4.308, 3.884, 6.51], [0.521, 10.015, 12.561], [5.969, 2.875, 10.033], [9.495, 9.501, 8.926], [7.973, 9.884, 5.386], [5.726, 4.216, 5.786], [7.394, 2.097, 5.654], [3.8, 10.243, 7.615], [10.404, 1.889, 13.522], [7.485, 3.846, 7.703], [5.219, 7.7, 9.507], [7.238, 3.66, 6.09], [0.405, 1.994, 6.87], [0.431, 2.584, 10.901], [7.205, 9.238, 9.966], [1.698, 5.361, 7.856], [2.257, 4.549, 16.121], [2.68, 9.256, 8.237], [3.682, 3.773, 10.742], [0.268, 0.32, 13.88], [8.637, 1.521, 10.341], [7.784, 0.582, 7.716], [1.443, 4.853, 6.326], [3.001, 4.612, 5.815], [2.256, 2.698, 12.83], [8.394, 4.509, 5.312], [8.338, 4.94, 8.561], [3.43, 1.327, 7.51], [1.965, 6.646, 8.796], [0.536, 7.417, 8.853], [5.587, 10.157, 13.332], [4.382, 4.26, 8.114], [9.19, 4.115, 9.647], [0.031, 8.687, 7.982], [7.431, 8.528, 7.558], [2.478, 9.455, 9.871], [4.093, 7.462, 12.066], [6.785, 5.532, 16.174], [0.649, 3.451, 6.233], [0.347, 5.81, 5.523], [5.13, 10.252, 11.75], [4.195, 2.248, 6.423], [9.213, 5.822, 5.838], [9.158, 5.789, 7.465], [6.687, 7.449, 9.958], [9.852, 1.128, 5.99], [1.999, 5.122, 17.659], [0.6, 2.961, 12.492], [8.248, 0.815, 6.162], [3.086, 7.684, 8.177], [8.273, 8.459, 6.143], [10.147, 2.132, 8.265], [2.71, 6.523, 11.862], [4.542, 3.267, 9.447], [3.798, 1.894, 8.982], [8.349, 5.028, 15.683], [1.404, 7.289, 12.394], [6.76, 7.156, 11.568], [9.083, 1.064, 21.423], [5.16, 9.9, 22.124], [3.792, 8.798, 16.65], [3.886, 2.758, 23.321], [5.359, 6.221, 21.811], [6.733, 0.664, 18.059], [9.459, 7.883, 21.071], [3.126, 4.641, 19.346], [1.646, 0.357, 17.75], [7.071, 7.201, 20.756], [9.038, 6.223, 14.811], [2.779, 7.784, 23.068], [4.436, 6.434, 19.389], [0.991, 4.434, 21.628], [5.253, 2.688, 21.781], [7.713, 1.021, 22.959], [0.322, 6.43, 21.611], [6.86, 0.709, 13.352], [7.53, 2.991, 18.621], [8.944, 4.277, 19.11], [2.539, 4.437, 22.93], [3.34, 9.738, 23.516], [8.925, 3.994, 21.149], [6.958, 9.769, 15.888], [10.421, 2.632, 21.888], [3.221, 0.798, 19.304], [5.958, 8.169, 22.613], [6.808, 6.008, 23.308], [3.745, 4.341, 21.285], [6.274, 4.406, 21.404], [1.265, 5.6, 15.416], [8.673, 9.542, 22.921], [1.085, 8.379, 22.158], [0.319, 6.584, 17.104], [9.374, 4.748, 16.963], [5.529, 9.684, 17.362], [5.686, 4.263, 14.753], [7.934, 7.643, 22.482], [4.752, 4.341, 18.049], [9.082, 2.691, 23.44], [9.437, 1.461, 17.039], [1.408, 2.767, 23.493], [1.51, 6.192, 23.372], [1.063, 0.775, 21.952], [4.473, 9.585, 19.319], [8.436, 7.724, 19.222], [9.418, 10.319, 14.671], [2.007, 6.321, 20.223], [10.17, 9.871, 21.359], [3.813, 7.811, 21.409], [6.512, 8.041, 18.093], [5.704, 2.426, 17.987], [6.097, 0.078, 23.699], [5.877, 6.104, 17.996], [9.124, 9.722, 19.536], [2.298, 2.706, 19.06], [4.179, 1.003, 17.412], [2.917, 8.086, 19.543], [0.696, 2.078, 17.665], [1.973, 9.759, 20.041], [7.845, 4.334, 22.806], [9.97, 6.145, 19.278], [6.376, 0.96, 21.394], [9.084, 7.646, 17.312], [1.587, 7.9, 17.958], [6.607, 2.773, 23.289], [9.238, 6.067, 22.818], [3.763, 0.962, 21.445], [3.964, 6.049, 23.33], [1.914, 9.316, 16.406], [2.638, 1.157, 23.092], [4.792, 2.281, 19.735], [7.471, 5.676, 18.892], [3.505, 1.8, 15.063], [3.754, 4.429, 15.511], [6.747, 1.245, 11.142], [1.092, 8.925, 11.229], [7.862, 1.288, 15.412], [7.802, 3.738, 14.835], [4.277, 8.956, 10.594], [10.19, 2.611, 19.38], [8.496, 1.061, 18.872], [8.6, 8.427, 15.342], [1.729, 2.994, 16.139], [0.356, 6.055, 13.741], [5.68, 5.902, 13.61], [7.516, 6.189, 9.311], [1.572, 0.281, 14.946], [0.494, 8.092, 15.642], [5.705, 2.499, 15.846]]}, "structure_after_r2SCAN": {"cell_angstrom": [10.5, 10.5, 29.0], "elements": "O O O Si O O O Si Si Si O O O O Si O O O O O O O O O O Si Si O O O Si Si O Si O O Si O O O Si Si Si O Si O O Si O O O O O O O O Si O Si O O Si Si O Si O Si Si O Si O O O Hf O O Hf O O Hf O O O Hf O O Hf Hf Hf O O Hf Hf O O O Hf Hf O O O O O O O Hf O Hf Hf Hf O O O O O O O Hf O O Hf O O Hf O Hf O O O Hf Hf O Hf O O O O O O O O Hf Hf O O Y O Y Mg Y O Mg O Mg Y O Mg O O O O O", "tags": "100111011010110110000010100110101110001000001010011100100010110000110111221221111112122221112211212222122111121212221111221121111111212112222121111111111111111111", "positions_angstrom": [[4.555, 3.29, 13.152], [8.244, 7.063, 5.301], [1.873, 1.411, 7.12], [3.308, 3.816, 12.247], [2.936, 5.341, 12.651], [2.471, 6.292, 10.265], [1.326, 9.439, 7.39], [5.569, 7.395, 12.673], [9.683, 2.56, 9.766], [7.905, 9.722, 8.597], [4.219, 0.19, 14.285], [9.821, 8.393, 6.58], [5.95, 8.73, 13.562], [0.026, 4.619, 12.576], [4.308, 3.884, 6.51], [0.2, 10.185, 12.437], [5.887, 3.021, 10.095], [9.495, 9.501, 8.926], [7.973, 9.884, 5.386], [5.726, 4.216, 5.786], [7.394, 2.097, 5.654], [3.8, 10.243, 7.615], [10.187, 2.104, 13.417], [7.485, 3.846, 7.703], [5.21, 7.698, 9.484], [7.238, 3.66, 6.09], [0.405, 1.994, 6.87], [0.394, 2.6, 10.849], [7.182, 9.24, 9.948], [1.698, 5.361, 7.856], [1.944, 4.811, 15.855], [2.68, 9.256, 8.237], [3.489, 3.803, 10.66], [0.004, 0.519, 13.755], [8.567, 1.541, 10.286], [7.784, 0.582, 7.716], [1.443, 4.853, 6.326], [3.001, 4.612, 5.815], [2.09, 2.872, 12.812], [8.394, 4.509, 5.312], [8.338, 4.94, 8.561], [3.43, 1.327, 7.51], [1.965, 6.646, 8.796], [0.536, 7.417, 8.853], [5.416, 10.317, 13.295], [4.382, 4.26, 8.114], [9.18, 4.122, 9.642], [0.031, 8.687, 7.982], [7.431, 8.528, 7.558], [2.474, 9.502, 9.855], [4.027, 7.637, 12.02], [6.526, 5.776, 16.005], [0.649, 3.451, 6.233], [0.347, 5.81, 5.523], [5.028, 10.352, 11.694], [4.195, 2.248, 6.423], [9.213, 5.822, 5.838], [9.158, 5.789, 7.465], [6.682, 7.471, 9.936], [9.852, 1.128, 5.99], [1.657, 5.423, 17.374], [0.456, 3.126, 12.398], [8.248, 0.815, 6.162], [3.086, 7.684, 8.177], [8.273, 8.459, 6.143], [10.147, 2.132, 8.265], [2.657, 6.676, 11.821], [4.463, 3.307, 9.456], [3.798, 1.894, 8.982], [8.065, 5.287, 15.495], [1.343, 7.47, 12.285], [6.733, 7.27, 11.565], [8.619, 1.414, 21.158], [4.696, 10.251, 21.859], [3.331, 8.97, 16.981], [3.422, 3.108, 23.057], [4.895, 6.571, 21.546], [6.347, 0.974, 18.042], [9.003, 8.249, 20.836], [2.757, 4.974, 19.094], [1.244, 0.717, 17.52], [6.64, 7.542, 20.485], [8.772, 6.471, 14.619], [2.315, 8.134, 22.803], [4.135, 6.713, 19.216], [0.527, 4.784, 21.364], [4.789, 3.038, 21.516], [7.249, 1.371, 22.694], [-0.142, 6.78, 21.346], [6.657, 0.897, 13.287], [7.174, 3.344, 18.345], [8.588, 4.611, 18.905], [2.075, 4.787, 22.666], [2.876, 10.088, 23.252], [8.452, 4.316, 20.9], [6.662, 10.116, 15.811], [9.957, 2.982, 21.623], [2.843, 1.107, 19.088], [5.494, 8.519, 22.348], [6.344, 6.359, 23.044], [3.281, 4.691, 21.021], [5.809, 4.757, 21.139], [0.988, 5.876, 15.125], [8.209, 9.892, 22.657], [0.621, 8.729, 21.894], [-0.043, 6.862, 16.803], [9.108, 5.02, 16.764], [5.215, 10.035, 17.289], [5.413, 4.444, 14.642], [7.47, 7.993, 22.218], [4.41, 4.669, 17.772], [8.618, 3.041, 23.176], [9.088, 1.802, 16.883], [0.944, 3.117, 23.228], [1.045, 6.542, 23.107], [0.599, 1.125, 21.688], [4.246, 10.007, 19.285], [8.059, 8.026, 18.988], [9.157, 10.576, 14.571], [1.658, 6.636, 19.898], [9.706, 10.221, 21.095], [3.349, 8.161, 21.145], [6.159, 8.34, 17.878], [5.362, 2.756, 17.81], [5.633, 0.428, 23.434], [5.534, 6.409, 17.776], [8.771, 10.054, 19.254], [1.904, 3.031, 18.821], [3.83, 1.274, 17.182], [2.626, 8.382, 19.191], [0.345, 2.454, 17.464], [1.688, 10.043, 19.729], [7.381, 4.685, 22.542], [9.563, 6.456, 19.157], [5.912, 1.31, 21.13], [8.702, 7.878, 17.064], [1.027, 8.213, 17.808], [6.143, 3.124, 23.024], [8.774, 6.417, 22.554], [3.299, 1.312, 21.18], [3.5, 6.399, 23.065], [1.517, 9.577, 16.339], [2.174, 1.507, 22.827], [4.353, 2.683, 19.489], [7.118, 5.987, 18.666], [3.23, 1.962, 14.943], [3.458, 4.643, 15.301], [6.668, 1.344, 11.098], [1.065, 9.144, 11.223], [7.614, 1.604, 15.273], [7.554, 3.965, 14.683], [4.294, 9.027, 10.506], [9.81, 2.936, 19.201], [8.148, 1.422, 18.716], [8.202, 8.716, 15.133], [1.404, 3.261, 15.886], [0.07, 6.278, 13.472], [5.528, 6.08, 13.534], [7.527, 6.198, 9.33], [1.34, 0.468, 14.764], [0.181, 8.374, 15.417], [5.448, 2.696, 15.701]]}, "run_times": ["melt and quench of 2 cells with the learned potential PET-MAD, 64 runs (162 atoms): 3,751 to 5,517 s each on 4 vCPUs (AMD EPYC).", "r²SCAN relaxation, 128 runs (162 atoms): 134 to 1,151 s each on 16 vCPUs (AMD EPYC, Intel Xeon).", "HSE06 single point, 4 runs (162 atoms): 426 to 586 s each on 16 vCPUs (AMD EPYC)."]}